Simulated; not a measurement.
{"material": "amorphous SiO₂/largely crystalline HfO₂ with an oxide layer of Gd", "family": "dipole layers between amorphous silica and largely crystalline hafnia", "design": {"dopant": "Gd", "codopant": null, "share": 50}, "added_cations_1e14_per_cm2": {"Gd": 7.26}, "method": "Learned potentials made this structure. NEP89 quenched the two films, and PET-MAD relaxed them, and then, with every mass set to 25 u, melted the middle of the stack at 5000 K, held it at 3200 K for 4.5 ps, cooled it to 1400 K in 9 ps and then to 100 K, and relaxed it. r²SCAN in VASP at 420 eV (PAW, Γ point, dipole correction) then relaxed it for up to 12 steps, towards 0.12 eV/Å. Atoms tagged 0 stayed where the potentials put them, and those tagged 2 moved as one body. A threshold shift is the vacuum step of a blank, which is the same stack with a layer of HfO₂, less this stack's. The learned potential is poor for open 4f shells, so it melted Y in place of Gd, and only the DFT relaxation tells the two apart. There Gd is trivalent, with its 4f electrons held in the core, so their levels are left out of the gap. Our DFT code has no PAW file of Eu, Gd or Yb with 4f in the core, so VASP calculated these cells. The undoped ones are our DFT code's.", "check_against_measurements": "This method missed its check: for six elements, differences between mean shifts were 0.32 V off, where 0.25 was allowed and predicting no change gives 0.44. That supports a large change's direction, and not its size. The other quantities are unchecked. Measured with Gd alone, in other stacks: about −0.35 V from a cap of unknown dose, though +0.11 V without the gate's silicon overlayer (Caraveo-Frescas et al., Applied Physics Letters, 2012).", "limits": "There is no silicon channel, gate metal or fixed charge, and the layer was put at the interface by hand. The potentials have no explicit long-range electrostatics. PET-MAD's energies favour large dipoles more than r²SCAN's do, so it probably exaggerates differences between layers. The slab's free faces can set its gap. The melt's height is fixed by an assumed volume for each oxide, which the added thickness mostly repeats.", "note": "This is one small glass. Its step scatters from glass to glass by 0.6 to 1.2 V, depending on the layer, so only the mean of many is a prediction. A state's shares are of its weight inside VASP's PAW spheres, and another division would give other shares.", "zero_of_the_shifts": "The blank only adds HfO₂ to HfO₂, which should shift nothing, yet its vacuum step lies 0.26 ± 0.05 V from that of the stack with no layer, for an unknown cause. So the zero of these shifts is unsure by about that much, and those from the blank were mostly more negative than the measured ones.", "threshold_shift_of_all_cells_V": {"mean": -0.396, "standard_error": 0.07, "cells": 127, "mean_from_the_stack_with_no_layer": -0.132}, "r2SCAN": {"vacuum_step_hafnia_less_silica_eV": -1.628, "slab_gap_eV": 4.062, "highest_filled_state_shares": {"O": 0.98, "Si": 0.0, "Hf": 0.0, "Gd": 0.02}, "lowest_empty_state_shares": {"O": 0.14, "Si": 0.0, "Hf": 0.84, "Gd": 0.01}, "threshold_shift_V": 0.043, "largest_force_left_eV_per_angstrom": 0.165, "dopants": {"Gd": {"effective_coordination_number": 5.32, "oxygen_bond_angstrom": 2.296, "share_of_its_oxygens_on_Si": 0.52, "share_of_its_oxygens_on_Hf": 0.55}}, "Si_O_Si_bridges": 40, "oxygens_on_one_Si": 16, "O_O_bonds": 0}, "structure_from_the_learned_potentials": {"cell_angstrom": [10.5, 10.5, 29.0], "elements": "O O Si O O O O Si O O O Si O O O Si O Si Si O O O O O O O Si O Si Si O O O Si O O Si O Si O Si O O O O Si O O Si O Si O O O O Si O O Si O O Si Si O O Si Si O Si Si O O O Hf O Hf O Hf Hf Hf Hf Hf O O O O O Hf O O O O O O O Hf O Hf O Hf O Hf O O Hf O Hf O Hf O O O Hf O O O O Hf O O O O O Hf O Hf Hf O O O Hf O Hf O O O O Hf O Hf O O O O Gd Gd Gd O O Gd O O Gd Gd Gd O O O O O Gd O O O", "tags": "01110110011110011111010011011001010100000110011000001100011110110000110111122212122222121112121122212221112212111122212212121121121111112222212111111111111111111111", "positions_angstrom": [[8.967, 6.445, 8.088], [7.261, 5.025, 15.269], [1.507, 1.79, 10.642], [5.176, 6.796, 9.565], [9.405, 0.626, 7.974], [8.357, 6.361, 12.486], [9.238, 5.01, 10.257], [9.169, 3.607, 6.219], [5.308, 5.463, 5.26], [9.306, 0.589, 13.639], [0.189, 9.065, 12.571], [7.704, 7.7, 11.792], [3.654, 7.688, 11.534], [7.286, 8.563, 7.852], [1.901, 3.538, 7.501], [1.527, 9.041, 13.491], [9.132, 0.003, 10.842], [2.005, 4.321, 8.896], [9.902, 10.404, 9.367], [2.92, 9.441, 9.677], [4.008, 9.13, 7.341], [3.58, 4.779, 9.124], [6.119, 5.39, 7.693], [0.86, 5.498, 8.761], [4.836, 10.188, 11.234], [5.641, 2.232, 11.004], [3.455, 10.267, 8.336], [8.182, 3.753, 12.392], [3.47, 9.307, 11.218], [6.698, 5.622, 6.141], [3.082, 10.198, 5.179], [0.804, 0.661, 9.674], [2.336, 0.606, 7.512], [9.397, 10.055, 12.4], [7.866, 4.524, 5.794], [0.77, 1.726, 12.03], [9.377, 0.523, 6.347], [7.292, 7.122, 5.785], [1.704, 3.716, 5.898], [3.676, 7.601, 5.045], [1.979, 0.696, 5.918], [2.614, 9.756, 12.515], [6.12, 7.773, 11.859], [3.804, 6.419, 7.225], [4.608, 0.813, 8.859], [3.118, 3.73, 15.098], [1.828, 2.771, 14.859], [8.884, 2.026, 5.895], [8.414, 7.812, 8.762], [9.402, 3.874, 7.804], [4.685, 5.792, 8.416], [0.396, 0.261, 5.77], [1.472, 3.305, 10.018], [2.663, 5.269, 15.489], [2.661, 4.949, 5.336], [9.754, 5.168, 8.709], [0.123, 4.007, 5.537], [0.022, 4.766, 12.69], [7.831, 3.557, 15.454], [4.988, 5.499, 11.979], [7.961, 7.558, 10.245], [7.172, 8.71, 6.218], [9.159, 4.941, 11.892], [3.09, 1.53, 10.818], [8.358, 9.813, 5.849], [4.127, 9.036, 5.724], [3.829, 6.07, 5.642], [2.122, 2.226, 5.342], [5.009, 6.864, 11.149], [4.631, 1.144, 10.474], [5.762, 9.239, 5.552], [9.725, 8.826, 8.943], [5.65, 4.214, 18.395], [5.829, 1.464, 15.978], [3.638, 4.349, 20.25], [3.772, 9.412, 22.42], [0.27, 5.531, 23.9], [2.019, 1.575, 23.523], [3.494, 8.307, 18.451], [7.267, 4.168, 22.43], [7.708, 8.301, 18.527], [2.02, 6.828, 23.528], [9.01, 5.578, 21.948], [7.272, 7.976, 23.955], [9.008, 0.327, 21.937], [0.27, 7.974, 23.951], [1.727, 1.853, 18.337], [0.269, 4.165, 22.425], [7.159, 1.515, 20.017], [3.856, 1.492, 19.959], [7.483, 2.626, 16.768], [5.522, 8.298, 22.139], [9.462, 3.58, 15.53], [2.018, 5.577, 21.945], [5.457, 9.19, 18.224], [8.97, 0.382, 19.806], [7.267, 2.723, 23.953], [7.269, 9.414, 22.42], [9.016, 3.052, 22.136], [8.948, 5.64, 19.781], [9.019, 8.298, 22.136], [0.268, 9.413, 22.422], [7.264, 0.281, 23.894], [0.251, 4.824, 20.312], [5.489, 8.844, 15.997], [0.291, 10.071, 20.256], [9.015, 1.577, 23.522], [5.518, 3.051, 22.139], [2.109, 0.404, 19.735], [5.521, 5.58, 21.946], [5.58, 1.516, 18.016], [8.768, 9.98, 18.024], [0.029, 3.013, 17.543], [9.385, 7.322, 18.926], [3.771, 0.278, 23.893], [2.021, 3.048, 22.133], [0.27, 2.721, 23.946], [7.328, 3.032, 18.729], [5.517, 0.328, 21.935], [3.77, 7.972, 23.95], [7.317, 4.329, 20.354], [2.02, 8.298, 22.136], [7.304, 9.527, 20.236], [5.521, 6.827, 23.533], [3.941, 2.772, 16.205], [5.486, 5.521, 19.883], [5.517, 1.574, 23.523], [6.805, 2.603, 14.502], [3.705, 9.512, 20.233], [0.261, 0.28, 23.893], [5.496, 0.284, 19.706], [7.15, 7.805, 16.701], [2.01, 5.571, 19.635], [1.686, 4.338, 18.079], [3.942, 6.746, 19.634], [8.925, 4.407, 18.197], [7.266, 5.531, 23.91], [9.018, 6.828, 23.532], [3.766, 2.72, 23.952], [3.77, 4.164, 22.427], [2.017, 0.325, 21.94], [6.979, 10.351, 15.729], [3.769, 5.53, 23.902], [2.327, 9.888, 17.995], [6.009, 3.561, 12.574], [2.239, 0.808, 16.15], [9.354, 10.133, 15.765], [3.706, 7.875, 16.486], [5.702, 7.545, 14.519], [10.404, 2.767, 13.6], [7.001, 6.743, 19.621], [4.376, 0.086, 15.646], [3.708, 3.03, 18.441], [7.973, 6.941, 14.858], [1.4, 7.127, 16.091], [1.772, 7.121, 18.348], [9.843, 7.862, 15.621], [4.179, 4.029, 13.915], [1.258, 9.81, 14.913], [9.439, 2.121, 18.967], [3.95, 6.35, 13.902], [8.193, 8.929, 12.712], [2.071, 7.572, 13.966], [0.043, 1.334, 16.421]]}, "structure_after_r2SCAN": {"cell_angstrom": [10.5, 10.5, 29.0], "elements": "O O Si O O O O Si O O O Si O O O Si O Si Si O O O O O O O Si O Si Si O O O Si O O Si O Si O Si O O O O Si O O Si O Si O O O O Si O O Si O O Si Si O O Si Si O Si Si O O O Hf O Hf O Hf Hf Hf Hf Hf O O O O O Hf O O O O O O O Hf O Hf O Hf O Hf O O Hf O Hf O Hf O O O Hf O O O O Hf O O O O O Hf O Hf Hf O O O Hf O Hf O O O O Hf O Hf O O O O Gd Gd Gd O O Gd O O Gd Gd Gd O O O O O Gd O O O", "tags": "01110110011110011111010011011001010100000110011000001100011110110000110111122212122222121112121122212221112212111122212212121121121111112222212111111111111111111111", "positions_angstrom": [[8.967, 6.445, 8.088], [6.677, 4.973, 14.841], [1.428, 1.808, 10.697], [5.108, 6.824, 9.569], [9.405, 0.626, 7.974], [8.321, 6.396, 12.44], [9.204, 5.028, 10.245], [9.169, 3.607, 6.219], [5.308, 5.463, 5.26], [8.901, 0.633, 13.52], [-0.114, 9.183, 12.354], [7.586, 7.656, 11.72], [3.52, 7.701, 11.516], [7.286, 8.563, 7.852], [1.901, 3.538, 7.501], [1.149, 9.068, 13.357], [8.876, 0.145, 10.734], [1.998, 4.309, 8.9], [9.822, 10.436, 9.385], [2.857, 9.451, 9.65], [4.008, 9.13, 7.341], [3.577, 4.766, 9.109], [6.119, 5.39, 7.693], [0.86, 5.498, 8.761], [4.704, 10.165, 11.285], [5.581, 2.201, 10.989], [3.455, 10.267, 8.336], [8.009, 3.794, 12.328], [3.314, 9.319, 11.216], [6.698, 5.622, 6.141], [3.082, 10.198, 5.179], [0.724, 0.649, 9.762], [2.336, 0.606, 7.512], [9.064, 10.132, 12.275], [7.866, 4.524, 5.794], [0.671, 1.788, 12.082], [9.377, 0.523, 6.347], [7.292, 7.122, 5.785], [1.704, 3.716, 5.898], [3.676, 7.601, 5.045], [1.979, 0.696, 5.918], [2.359, 9.708, 12.465], [6.018, 7.535, 11.972], [3.804, 6.419, 7.225], [4.608, 0.813, 8.859], [2.651, 3.716, 14.987], [1.322, 2.788, 14.881], [8.884, 2.026, 5.895], [8.414, 7.812, 8.762], [9.402, 3.874, 7.804], [4.685, 5.792, 8.416], [0.396, 0.261, 5.77], [1.438, 3.3, 10.018], [2.202, 5.256, 15.376], [2.661, 4.949, 5.336], [9.754, 5.168, 8.709], [0.123, 4.007, 5.537], [-0.111, 4.733, 12.695], [7.282, 3.57, 15.333], [4.633, 5.428, 11.879], [7.774, 7.538, 10.175], [7.172, 8.71, 6.218], [9.05, 4.964, 11.873], [3.013, 1.497, 10.825], [8.358, 9.813, 5.849], [4.127, 9.036, 5.724], [3.829, 6.07, 5.642], [2.122, 2.226, 5.342], [4.843, 6.822, 11.141], [4.56, 1.118, 10.483], [5.762, 9.239, 5.552], [9.69, 8.828, 9.042], [4.98, 4.26, 18.34], [5.281, 1.46, 15.893], [2.924, 4.402, 20.166], [3.051, 9.483, 22.323], [-0.451, 5.602, 23.803], [1.298, 1.647, 23.427], [2.784, 8.366, 18.404], [6.546, 4.239, 22.333], [7.0, 8.326, 18.444], [1.299, 6.899, 23.431], [8.289, 5.649, 21.852], [6.551, 8.047, 23.858], [8.286, 0.399, 21.84], [-0.452, 8.045, 23.854], [0.986, 1.943, 18.339], [-0.452, 4.236, 22.329], [6.467, 1.552, 19.965], [3.185, 1.511, 19.824], [6.749, 2.829, 16.691], [4.801, 8.369, 22.042], [8.897, 3.642, 15.536], [1.298, 5.648, 21.848], [4.774, 9.203, 18.167], [8.256, 0.41, 19.711], [6.546, 2.794, 23.856], [6.548, 9.485, 22.324], [8.295, 3.123, 22.04], [8.239, 5.686, 19.702], [8.298, 8.369, 22.039], [-0.453, 9.484, 22.325], [6.543, 0.352, 23.798], [-0.45, 4.874, 20.226], [4.797, 8.857, 15.954], [-0.421, 10.132, 20.18], [8.294, 1.648, 23.426], [4.797, 3.122, 22.042], [1.402, 0.473, 19.668], [4.8, 5.651, 21.85], [5.0, 1.511, 17.925], [8.068, 9.988, 17.954], [-0.641, 3.041, 17.477], [8.673, 7.359, 18.847], [3.05, 0.349, 23.796], [1.3, 3.12, 22.037], [-0.451, 2.792, 23.849], [6.654, 3.07, 18.674], [4.796, 0.4, 21.838], [3.049, 8.044, 23.854], [6.615, 4.372, 20.276], [1.299, 8.369, 22.039], [6.604, 9.561, 20.152], [4.8, 6.898, 23.436], [3.489, 2.793, 16.098], [4.788, 5.569, 19.803], [4.796, 1.645, 23.426], [6.43, 2.452, 14.398], [2.991, 9.555, 20.169], [-0.46, 0.352, 23.796], [4.821, 0.318, 19.613], [6.446, 7.76, 16.638], [1.307, 5.616, 19.535], [0.968, 4.432, 17.951], [3.252, 6.767, 19.508], [8.242, 4.442, 18.151], [6.545, 5.602, 23.814], [8.297, 6.9, 23.435], [3.045, 2.792, 23.856], [3.049, 4.236, 22.33], [1.296, 0.397, 21.844], [6.374, 10.312, 15.67], [3.048, 5.602, 23.805], [1.649, 9.968, 17.952], [5.761, 3.593, 12.552], [1.651, 0.811, 16.081], [8.736, 10.12, 15.675], [3.006, 7.961, 16.451], [4.997, 7.594, 14.461], [9.978, 2.729, 13.563], [6.297, 6.78, 19.537], [3.797, 0.119, 15.586], [3.056, 3.079, 18.329], [7.278, 7.022, 14.722], [0.816, 7.075, 15.97], [1.085, 7.189, 18.285], [9.204, 7.862, 15.541], [3.686, 3.949, 13.77], [0.794, 9.814, 14.764], [8.691, 2.123, 18.822], [3.384, 6.287, 13.679], [7.907, 8.977, 12.579], [1.529, 7.55, 13.818], [-0.588, 1.362, 16.328]]}, "run_times": ["melt and quench of 2 cells with the learned potential PET-MAD, 64 runs (164 atoms): 2,354 to 4,982 s each on 4 vCPUs (AMD EPYC, Intel Xeon).", "r²SCAN relaxation in VASP, 128 runs (164 atoms): 1,077 to 14,718 s each on 16 vCPUs (AMD EPYC, Intel Xeon).", "HSE06 single point in VASP, 4 runs (164 atoms): 1,086 to 1,858 s each on 16 vCPUs (AMD EPYC)."]}